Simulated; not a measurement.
{"formula": "Cs2MgZnCl6", "space_group": "R-3m", "property": "effective masses", "method": {"name": "r²SCAN+rVV10 without spin–orbit coupling or phonons, as the bare bands' conductivity masses, averaged over each edge's carriers at 300 K", "program": "The DFT code and BoltzTraP2 26.3.1", "known_error": "We have no test on bands as narrow as its holes', whose masses depend strongly on the functional, and whose real carriers often hop as small polarons, while in our tests the electrons' masses of 12 semiconductors were 8% off HSE06's."}, "notes": ["A carrier's mass is the harmonic mean over directions.", "The distance to the next band is the least at one k-point, among the states within 0.1 eV of the edge.", "A density-of-states mass gives the effective density of states at 300 K, and can lie under the conductivity mass where a band isn't parabolic.", "The remaining notes are on the crystal's structure and ground state.", "The gap of a halide in r²SCAN+rVV10 is typically 25 to 35% too narrow, by our tests."], "structure": {"cell": {"a": 7.144, "c": 35.299}, "sites": [["Cs", "6c", 0, 0, 0.1264], ["Cs", "6c", 0, 0, 0.2902], ["Mg", "3a", 0, 0, 0], ["Mg", "3b", 0, 0, 0.5], ["Zn", "6c", 0, 0, 0.4123], ["Cl", "18h", 0.157, 0.843, 0.4563], ["Cl", "18h", 0.1662, 0.8338, 0.6258]], "relaxed_in": "r²SCAN+rVV10", "starting_structure": "a calculated one from the Alexandria database"}, "values": {"electron_mass_mₑ": 0.56, "electron_masses_by_direction_mₑ": {"in the ab plane": 0.42, "along c": 1.7}, "electron_density_of_states_mass_mₑ": 0.62, "effective_density_of_conduction_states_at_300_K_per_cm3": 1.2e+19, "conduction_bottom_at": "Γ", "distance_to_the_next_conduction_band_eV": 0.83, "hole_mass_mₑ": 3.3, "hole_masses_by_direction_mₑ": {"in the ab plane": 2.8, "along c": 5.3}, "hole_density_of_states_mass_mₑ": 2.7, "effective_density_of_valence_states_at_300_K_per_cm3": 1.1e+20, "valence_top_at": "Γ", "distance_to_the_next_valence_band_eV": 0.02}, "ground_state": {"method": "r²SCAN+rVV10", "program": "dft", "energy_above_hull_meV_per_atom": 15, "magnetic_order": "none"}, "run_times": {"this_property": ["r²SCAN+rVV10 single point with band energies, 6 runs (20 atoms, 25 k-points): from 8 s (bands at 16 k-points) to 43 s (bands at 320 k-points) on 16 vCPUs (Intel Xeon), summing to 2.5 min.", "BoltzTraP2, band interpolation and Boltzmann transport (20 atoms, 13 bands, 225 irreducible k-points): 8 s on 4 vCPUs (AMD EPYC).", "Together these used 41 vCPU-minutes."]}}